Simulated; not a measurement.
{"formula": "YVO4", "space_group": "I4_1/amd", "property": "barrier to an ion's migration", "of": {"ion": "Y", "charge": 3, "mechanism": "vacancy", "path": "the easiest"}, "method": {"name": "r²SCAN in a supercell, on paths from nudged elastic bands in the learned potential PET-MAD", "program": "The DFT code, with UPET 0.3.1 and ASE 3.30 for the paths"}, "notes": ["The barrier is the least energy, above the lowest form of one isolated vacancy, at which the hops that were found join into an endless path. The energy to make the vacancy, its binding to other defects, and zero-point motion are left out.", "The supercell has 48 atoms and repeats every 9.5 Å, with the crystal's lattice held. The vacancy is made by removing Y³⁺, against a uniform background charge, so no polaron goes with it. A real vacancy may take a lower charge than that.", "The potential's own values and the size corrections come from structures that the learned potential PET-MAD relaxed and DFT didn't. The potential was trained on r²SCAN, and has no notion of charge.", "Each energy has its own size correction, for the strain between the defect and its periodic copies, which the potential finds in a cell of 288 atoms. By a sum over point charges, the charge's interaction with its copies makes the barrier too high by about 2.5 eV divided by the static permittivity, which wasn't calculated.", "The search follows a limited number of forms and hops, and can miss a lower path.", "Fixed settings of the search for hops, unless a run says otherwise: BFGS relaxes the defect's forms to 0.015 eV/Å or for 150 steps, whichever comes first. A band starts with 5 to 9 images between its ends, and has springs of 1 eV/Å² and the improved tangent. FIRE moves it to 0.3 eV/Å or for 25 steps, and then, with its top image climbing and looser limits for the others, to 0.04 eV/Å or for 80 steps. A band that passes a resting place is split there. A top image that hasn't settled is then moved on its own, by BFGS. A hop is given up if its ends relax to other places, if over 0.12 eV/Å is left on its top image, or if an atom jumps over 2.2 Å between images. In a larger cell BFGS relaxes each form and saddle to 0.01 eV/Å or for 110 steps, with a saddle kept from moving along its band. Any band still running 120 minutes into the search is stopped, and so is any relaxation at 180 minutes.", "Fixed settings of DFT's correction of a hop: it takes up to 10 quasi-Newton steps, which start from the potential's force constants and move no atom over 0.2 Å. They end once the next is predicted to change the energy by under 0.02 eV, or 0.06 after the last that is allowed, and that change is added. A saddle whose first forces reach 0.15 eV/Å (rms) is also tested by a step off it, if any step is left.", "The remaining notes are on the crystal's structure and ground state.", "In our tests on thirteen oxides of pentavalent V, the gap in r²SCAN was from 13% narrower than the measured one to 30% wider, and more often wider."], "caution": "The crystal's structure or ground state is in some doubt; see the notes after the results.", "structure": {"origin_choice": 2, "cell": {"a": 7.129, "c": 6.284}, "sites": [["Y", "4a", 0, 0.75, 0.125], ["V", "4b", 0, 0.25, 0.375], ["O", "16h", 0, 0.066, 0.2014]], "relaxed_in": "r²SCAN", "starting_structure": "a measured one from the Crystallography Open Database"}, "values": {"barrier_eV": 2.57, "path_crosses_the_crystal": "in all three directions", "hops_calculated_in_DFT": [{"between": "two Y sites", "length_Å": 3.9, "direction": "along ⟨201⟩", "saddle_above_the_lowest_form_eV": 2.57}], "neighbours_of_the_moving_ion": {"at_the_limiting_saddle": "4 O at 2.06 to 2.20 Å", "nearest_other_atom_there": "O at 3.04 Å", "nearest_O_there_had_they_not_moved": "1.66 to 2.22 Å", "nearest_O_when_it_is_on_its_lattice_site": "8 at 2.30 to 2.43 Å"}, "size_correction_in_the_barrier_eV": -0.01, "by_the_learned_potential_alone": {"barrier_eV": 2.29, "energies_along_the_limiting_hop_without_size_correction_eV": [0.0, 0.39, 1.49, 2.19, 2.3, 2.15, 1.41, 0.34, 0.0], "limiting_hop_bows_by_Å": 0.8}}, "ground_state": {"method": "r²SCAN", "program": "dft", "energy_above_hull_meV_per_atom": 0, "magnetic_order": "none"}, "notes_on_the_results": {"notes": ["On the potential's vacancy and saddle, r²SCAN found forces of 0.46 eV/Å (rms). Relaxing them in r²SCAN moved atoms by up to 0.20 Å. That took 1 step for the vacancy and 2 steps for the saddle.", "In the supercell the potential has 2.30 eV for the saddle that limits its own easiest path, and on the same structures, with no atom moved, a second potential, PET-OMat, has 2.12 eV.", "The remaining notes are on the crystal's structure and ground state.", "Only estimates put some other structures of this formula higher, so one may still be lower. They rest on stored DFT results in the DFT code's r²SCAN and the DFT code's r²SCAN+rVV10, shifted by a fit to the scale of the DFT code's r²SCAN. Only the shift depends on structures that a learned potential relaxed."]}, "run_times": {"this_property": ["The learned potential PET-MAD, relaxations and nudged elastic bands for a vacancy's hops (47 atoms, at least 1 path, minima and saddles relaxed again with 287 atoms): 92 s on 16 vCPUs (Intel Xeon).", "The learned potential PET-MAD, finite-difference Hessian to precondition DFT's steps, 2 runs (47 atoms): 27 to 28 s each on 4 vCPUs (Intel Xeon).", "r²SCAN single point, 6 runs (47 atoms, 1 k-point, charged cell): 17 to 22 s each on 4 vCPUs (AMD EPYC), summing to 2.0 min.", "Together these used 36 vCPU-minutes."]}}